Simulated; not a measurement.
{"formula": "Cs2Sb2OF10", "space_group": "P2/c", "property": "electric field gradients and quadrupole couplings", "method": {"name": "r²SCAN", "program": "dft", "known_error": "In our tests on 74 crystals, 83 quadrupole couplings of various elements lay typically 10% from the measured ones, and within 25% four times in five, though small ones can be far off."}, "notes": ["The gradients are for atoms at rest. Vzz is the tensor's principal value of largest size. A coupling is the size of eQVzz/h, for the isotope's tabulated quadrupole moment Q (Stone, IAEA, INDC(NDS)-0833, 2021). A site's number counts its element's sites in the structure's order.", "Spin–orbit coupling is left out, which can move the gradients at and beside Sb. In our tests it moved some heavy elements' by next to nothing, and Bi's in Bi₂Se₃ by over half.", "The remaining notes are on the crystal's structure and ground state.", "The gap of a halide in r²SCAN is typically 25 to 35% too narrow, by our tests."], "caution": "Some of these results are doubtful; see the notes after them.", "structure": {"cell": {"a": 7.474, "b": 5.232, "c": 13.978, "beta": 100.27}, "sites": [["Cs", "4g", 0.2624, 0.1041, 0.0908], ["Sb", "4g", 0.2075, 0.4861, 0.8327], ["O", "2e", 0, 0.3649, 0.25], ["F", "4g", 0.082, 0.1849, 0.8595], ["F", "4g", 0.142, 0.3638, 0.4467], ["F", "4g", 0.2909, 0.3417, 0.7237], ["F", "4g", 0.3467, 0.2161, 0.3177], ["F", "4g", 0.4171, 0.3475, 0.9141]], "relaxed_in": "r²SCAN", "starting_structure": "a calculated one from the Materials Project"}, "values": {"sites": {"Cs": {"Vzz_1e21_V_per_m2": 3.34, "asymmetry": 0.95, "isotope": "133Cs", "quadrupole_coupling_size_MHz": 0.277, "highest_NQR_line_MHz": 0.054}, "Sb": {"Vzz_1e21_V_per_m2": -6.23, "asymmetry": 0.48, "Vzz_axis": "along its bonds to F and O", "isotope": "121Sb", "quadrupole_coupling_size_MHz": 81.8, "highest_NQR_line_MHz": 23.6}, "O": {"Vzz_1e21_V_per_m2": 13.1, "asymmetry": 0.52, "isotope": "17O", "quadrupole_coupling_size_MHz": 8.12, "highest_NQR_line_MHz": 2.32}, "F1": {"Vzz_1e21_V_per_m2": 15.0, "asymmetry": 0.06}, "F2": {"Vzz_1e21_V_per_m2": 14.5, "asymmetry": 0.03}, "F3": {"Vzz_1e21_V_per_m2": 14.9, "asymmetry": 0.09}, "F4": {"Vzz_1e21_V_per_m2": 14.7, "asymmetry": 0.08}, "F5": {"Vzz_1e21_V_per_m2": 15.2, "asymmetry": 0.04}}}, "ground_state": {"method": "r²SCAN", "program": "dft", "energy_above_hull_meV_per_atom": 0, "magnetic_order": "none"}, "notes_on_the_results": {"notes": ["By Löwdin's projections, Sb's p orbital along the axis of Vzz holds 0.53 electrons, and the two across it 0.49 each on average. These counts move charge from anions to cations, so they compare only between sites with like neighbours, and to about 0.03 electron. In our tests an imbalance of under 0.2 electron followed the gradient poorly.", "Where the asymmetry is near 1, Vzz's sign and axis say little."]}, "run_times": {"this_property": ["r²SCAN single point with electric field gradients (30 atoms, 80 k-points): 22 s on 16 vCPUs (AMD EPYC).", "r²SCAN single point (30 atoms, 80 k-points): 24 s on 16 vCPUs (AMD EPYC).", "Together these used 12 vCPU-minutes."]}}